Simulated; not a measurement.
{"property": "binding energies and charge levels of a defect pair", "host": "silicon", "formula": "Si", "space_group": "Fd-3m", "defect": "Au on a site of Si next to Bi on a site of Si", "symbol": "Au_Si–Bi_Si", "method": "The defects' values and the gaps are calculated by DFT, and not measured. The main ones are the hybrid HSE06's, with r²SCAN's beside them where those were obtained. The program is the DFT code, a plane-wave PAW code, at 420 eV, with one mean-value k-point in each supercell. In every functional the cell is held at r²SCAN's lattice, and the host's sites and the distances between them are r²SCAN's. At each charge r²SCAN relaxed many starts in the small cell (sites, bonds made or broken, spins and random moves), and the best of those in the main cell. HSE06 then relaxed the best few at the charges that might be stable, with further starts where a carrier might settle on one atom. In the main cell the lowest states' energies add r²SCAN's change from that k-point to a 2×2×2 mesh. Charged cells have Kumagai and Oba's correction (Phys. Rev. B 89, 195205), by our own code, with the static permittivity. Band edges are the perfect crystal's in the same functional, a hybrid's from a coarse mesh plus r²SCAN's change to a fine one, and they aren't shifted to the measured gap. As a check of the size, r²SCAN's lowest structures were relaxed again in the large cell. There is no spin–orbit coupling, dispersion term or vibrational energy. Each run's spin is collinear and fixed. Open shells with no net spin were tried only on dangling bonds in a covalent crystal, or where some moments had turned over by themselves. Holes on separate anions were mostly tried only with parallel spins, so their net spin is undecided.", "known_error": "Against 60 measured levels of pairs, most of them in Si and none a deep one in an oxide, this method's HSE06 missed by 0.09 eV on average and by at most 0.42, so close levels or spins may be in the wrong order, and 14 of the 60 came out metastable or at or beyond a band's edge. Against 18 measured binding energies HSE06 missed by 0.21 eV on average and by at most 0.74, nearly always binding too strongly. Other functionals' values weren't checked against measurements. Levels in wide-gap oxides and nitrides are probably less sure, since they move with the share of exact exchange. The large cell moved about 95% of r²SCAN's levels and bindings by 0.09 eV or less, though it tends to move a layered host's further. Searching 61 defects again, with three times the random moves, found a lower state in HSE06 for 5 of them, by 0.2 to 0.5 eV, and at 7 of 183 stable charges.", "definitions": "The two parts are nearest neighbours of their kinds of site, and an interstitial lies beside its partner or on an atom beside it. A binding energy is the separate parts' energy less the pair's, so it's positive where they attract. At a fixed charge the parts share it in the cheapest way that their counted states allow, which may leave a hole (h⁺) or an electron (e⁻) to the crystal. At a given Fermi level each has its own stable charge, and electrons come and go at that level. A neutral defect is the lowest of its neutral state and its charged ones with their carriers given to the crystal, at the band's edge or self-trapped. Each charge has the lowest sites, shape and spin that were found for it, so a level may join states on unlike sites. Levels are thermodynamic. Stable charges, structures and unlabelled values are HSE06's. A level at or just beyond an edge is of a localised state, and may lie inside the real gap, above all where HSE06's is too narrow. Another functional's values are for the same charges, from its own valence band, and may lie outside its own gap. They're left out where no such state was obtained in it, or its lowest isn't counted. A state isn't counted if a carrier has over 30% of its weight spread on the far half of the atoms, so shallow, hydrogen-like levels are missing, and such a donor or acceptor shows as charged across the gap. Nor is one in which the host breaks down at an extreme charge, by joining its anions with more holes than the parts bring or by further atoms leaving their sites, though most that have a milder charge's shape do count, as do most pairs with v_O at +2. Such states weren't searched in full. A state's energy is its cell's less the perfect cell's, with its electrons exchanged at the valence band's top and no reservoir for its atoms. Its nearest atoms are in Å from its middle. An atom's moment is the spin in its share of the cell, which can be a neighbour's dangling bond's. A small v is a vacancy.", "notes_with_values_in_HSE06_unless_they_name_another_method": ["Some of these results are doubtful; see the notes after them."], "band_gap_eV": {"HSE06": 1.14, "r2SCAN": 0.77}, "binding_energies": {"at_fixed_charge": [{"reaction": "Au_Si(0) + Bi_Si(+1) → Au_Si–Bi_Si(+1)", "binding_eV": {"HSE06": 0.24, "r2SCAN": 0.26, "r2SCAN_in_the_large_cell": 0.3}}, {"reaction": "Au_Si(-1) + Bi_Si(+1) → Au_Si–Bi_Si(0)", "binding_eV": {"HSE06": 0.68, "r2SCAN": 0.68, "r2SCAN_in_the_large_cell": 0.68}}, {"reaction": "Au_Si(-1) + Bi_Si(0) → Au_Si–Bi_Si(-1)", "binding_eV": {"HSE06": 1.07}}], "by_fermi_level_in_HSE06": [{"fermi_level": "the valence band's top", "reaction": "Au_Si(+1) + Bi_Si(+1) + e⁻ → Au_Si–Bi_Si(+1)", "binding_eV": {"HSE06": 0.06}}, {"fermi_level": "mid-gap", "reaction": "Au_Si(0) + Bi_Si(+1) + e⁻ → Au_Si–Bi_Si(0)", "binding_eV": {"HSE06": 0.57}}, {"fermi_level": "the conduction band's bottom", "reaction": "Au_Si(-1) + Bi_Si(0) → Au_Si–Bi_Si(-1)", "binding_eV": {"HSE06": 1.07}}], "between_neutral_defects_in_HSE06": {"binding_eV": {"HSE06": 1.1}, "with_their_carriers_in_the_crystal": []}}, "stable_charges_in_HSE06": [1, 0, -1], "charge_transition_levels": [{"transition": "(+1/0)", "above_valence_band_eV": {"HSE06": 0.24, "r2SCAN": 0.09, "r2SCAN_in_the_large_cell": 0.13}, "below_conduction_band_in_HSE06_eV": 0.9}, {"transition": "(0/-1)", "above_valence_band_eV": {"HSE06": 0.71, "r2SCAN": 0.52, "r2SCAN_in_the_large_cell": 0.51}, "below_conduction_band_in_HSE06_eV": 0.43}], "levels_at_or_just_beyond_an_edge_in_HSE06": [{"transition": "(+2/+1)", "above_valence_band_eV": {"HSE06": -0.06, "r2SCAN": -0.15, "r2SCAN_in_the_large_cell": -0.12}, "below_conduction_band_in_HSE06_eV": 1.2}, {"transition": "(-1/-2)", "above_valence_band_eV": {"HSE06": 1.14, "r2SCAN": 0.93, "r2SCAN_in_the_large_cell": 0.93}, "below_conduction_band_in_HSE06_eV": 0.0}], "parts_alone": {"Au_Si": {"stable_charges_in_HSE06": [1, 0, -1], "charge_transition_levels": [{"transition": "(+1/0)", "above_valence_band_eV": {"HSE06": 0.19, "r2SCAN": 0.08, "r2SCAN_in_the_large_cell": 0.1}, "below_conduction_band_in_HSE06_eV": 0.96}, {"transition": "(0/-1)", "above_valence_band_eV": {"HSE06": 0.68, "r2SCAN": 0.52, "r2SCAN_in_the_large_cell": 0.51}, "below_conduction_band_in_HSE06_eV": 0.46}], "levels_at_or_just_beyond_an_edge_in_HSE06": [{"transition": "(+2/+1)", "above_valence_band_eV": {"HSE06": -0.08, "r2SCAN": -0.15, "r2SCAN_in_the_large_cell": -0.1}, "below_conduction_band_in_HSE06_eV": 1.23}, {"transition": "(-1/-2)", "above_valence_band_eV": {"HSE06": 1.18, "r2SCAN": 0.94, "r2SCAN_in_the_large_cell": 0.93}, "below_conduction_band_in_HSE06_eV": -0.04}]}, "Bi_Si": {"stable_charges_in_HSE06": [1, 0], "charge_transition_levels": [{"transition": "(+1/0)", "above_valence_band_eV": {"HSE06": 1.1}, "below_conduction_band_in_HSE06_eV": 0.04}]}}, "states": [{"method": "HSE06, with r²SCAN's change to the finer mesh in its energy", "charge": 4, "stable_for_fermi_levels_eV": null, "net_spin_μB": 0, "structure": "One Au lies 0.36 Å from a 4-fold site of Si, with 3 Si at 2.45 to 2.47 Å and 1 Bi at 2.76 Å. One Bi lies on a 4-fold site of Si, with 3 Si at 2.62 to 2.63 Å and 1 Au at 2.76 Å. Those two atoms are 2.76 Å apart.", "energy_eV": {"HSE06": -24276.357}, "of_which_Kumagai_Oba_correction_eV": 1.782}, {"method": "HSE06, with r²SCAN's change to the finer mesh in its energy", "charge": 3, "stable_for_fermi_levels_eV": null, "net_spin_μB": 1, "structure": "One Au lies 0.37 Å from a 4-fold site of Si, with 3 Si at 2.42 to 2.45 Å and 1 Bi at 2.74 Å. One Bi lies on a 4-fold site of Si, with 3 Si at 2.61 to 2.63 Å and 1 Au at 2.74 Å. Those two atoms are 2.74 Å apart. Its largest moments, in μB, are 0.27 on Si and 0.19 on Au.", "energy_eV": {"HSE06": -24276.971}, "of_which_Kumagai_Oba_correction_eV": 1.097}, {"method": "HSE06, with r²SCAN's change to the finer mesh in its energy", "charge": 2, "stable_for_fermi_levels_eV": null, "net_spin_μB": 2, "structure": "One Au lies 0.39 Å from a 4-fold site of Si, with 3 Si at 2.42 to 2.43 Å and 1 Bi at 2.74 Å. One Bi lies on a 4-fold site of Si, with 3 Si at 2.62 Å and 1 Au at 2.74 Å. Those two atoms are 2.75 Å apart. Its largest moments, in μB, are 0.31 on Au, 0.29 on Si, 0.22 on Bi, 0.12 on Si and 0.12 on Si.", "energy_eV": {"HSE06": -24277.318}, "of_which_Kumagai_Oba_correction_eV": 0.576}, {"method": "HSE06, with r²SCAN's change to the finer mesh in its energy", "charge": 1, "stable_for_fermi_levels_eV": [0.0, 0.24], "net_spin_μB": 3, "structure": "One Au lies 0.44 Å from a 4-fold site of Si, with 3 Si at 2.41 Å and 1 Bi at 2.75 Å. One Bi lies on a 4-fold site of Si, with 3 Si at 2.62 Å and 1 Au at 2.75 Å. Those two atoms are 2.75 Å apart. Its largest moments, in μB, are 0.49 on Au, 0.31 on Si, 0.29 on Si, 0.29 on Si and 0.23 on Bi.", "energy_eV": {"HSE06": -24277.377}, "of_which_Kumagai_Oba_correction_eV": 0.202, "nearest_atoms": ["Au -0.79 -0.79 -0.80", "Bi 0.79 0.79 0.80", "Si 0.91 -2.01 -2.00", "Si -2.01 0.91 -2.00", "Si -2.00 -2.00 0.91", "Si -0.69 2.32 2.33", "Si 2.32 -0.69 2.33", "Si 2.32 2.32 -0.68"], "next_state_found": {"method": "HSE06, with r²SCAN's change to the finer mesh in its energy", "higher_by_eV": {"HSE06": 0.02}, "net_spin_μB": 1, "structure": "One Bi lies on a 4-fold site of Si, with 3 Si at 2.62 Å and 1 Au at 2.75 Å. One Au lies 0.45 Å from a 4-fold site of Si, with 3 Si at 2.36 to 2.41 Å and 1 Bi at 2.75 Å. Those two atoms are 2.75 Å apart. Its largest moments, in μB, are 0.23 on Bi and 0.14 on Au."}}, {"method": "HSE06, with r²SCAN's change to the finer mesh in its energy", "charge": 0, "stable_for_fermi_levels_eV": [0.24, 0.71], "net_spin_μB": 0, "structure": "One Bi lies on a 4-fold site of Si, with 3 Si at 2.61 to 2.62 Å and 1 Au at 2.77 Å. One Au lies 0.54 Å from a 4-fold site of Si, with 3 Si at 2.36 to 2.39 Å and 1 Bi at 2.77 Å. Those two atoms are 2.77 Å apart.", "energy_eV": {"HSE06": -24277.134}, "of_which_Kumagai_Oba_correction_eV": 0, "nearest_atoms": ["Bi 0.83 0.83 0.73", "Au -0.83 -0.83 -0.73", "Si -2.01 -1.98 0.96", "Si 0.87 -1.78 -2.12", "Si -1.80 0.86 -2.11", "Si 2.40 2.40 -0.65", "Si 2.38 -0.54 2.32", "Si -0.55 2.39 2.32"], "next_state_found": {"method": "HSE06, with r²SCAN's change to the finer mesh in its energy", "higher_by_eV": {"HSE06": 0.01}, "net_spin_μB": 2, "structure": "One Au lies 0.52 Å from a 4-fold site of Si, with 3 Si at 2.38 to 2.40 Å and 1 Bi at 2.76 Å. One Bi lies on a 4-fold site of Si, with 3 Si at 2.60 to 2.62 Å and 1 Au at 2.76 Å. Those two atoms are 2.76 Å apart. Its largest moments, in μB, are 0.34 on Au, 0.28 on Si, 0.28 on Si and 0.21 on Si."}}, {"method": "HSE06, with r²SCAN's change to the finer mesh in its energy", "charge": -1, "stable_for_fermi_levels_eV": [0.71, 1.14], "net_spin_μB": 1, "structure": "One Bi lies on a 4-fold site of Si, with 3 Si at 2.62 Å and 1 Au at 2.78 Å. One Au lies 0.61 Å from a 4-fold site of Si, with 3 Si at 2.35 to 2.38 Å and 1 Bi at 2.78 Å. Those two atoms are 2.78 Å apart. Its largest moments, in μB, are 0.20 on Si, 0.18 on Au and 0.18 on Si.", "energy_eV": {"HSE06": -24276.423}, "of_which_Kumagai_Oba_correction_eV": -0.011, "nearest_atoms": ["Bi 0.82 0.83 0.76", "Au -0.82 -0.83 -0.76", "Si -1.94 -1.91 1.00", "Si 0.95 -1.81 -2.00", "Si -1.82 0.95 -1.99", "Si -0.52 2.41 2.36", "Si 2.40 -0.51 2.36", "Si 2.41 2.42 -0.58"]}, {"method": "HSE06, with r²SCAN's change to the finer mesh in its energy", "charge": -2, "stable_for_fermi_levels_eV": null, "net_spin_μB": 0, "structure": "One Au lies 0.64 Å from a 4-fold site of Si, with 3 Si at 2.35 Å and 1 Bi at 2.76 Å. One Bi lies on a 4-fold site of Si, with 3 Si at 2.63 Å and 1 Au at 2.76 Å. Those two atoms are 2.76 Å apart.", "energy_eV": {"HSE06": -24275.283}, "of_which_Kumagai_Oba_correction_eV": 0.172}], "search": {"charges_tried": [-4, -3, -2, -1, 0, 1, 2, 3, 4], "r2SCAN_relaxations_in_the_small_cell": 393, "r2SCAN_relaxations_in_the_main_cell": 23, "HSE06_relaxations": 13}, "host_crystal": {"lattice": "relaxed in r²SCAN", "primitive_cell_Å": ["0.0000 2.7221 -2.7221", "-2.7221 -2.7221 0.0000", "0.0000 2.7221 2.7221"], "atoms_Å": ["Si -2.0415 0.6805 -2.0416", "Si -0.6805 2.0416 2.0416"], "static_permittivity_in_r2SCAN_xx_yy_zz": [11.7, 11.7, 11.7], "supercells": {"small": {"atoms": 64, "nearest_image_Å": 10.9}, "main": {"atoms": 216, "nearest_image_Å": 16.3, "matrix": [[-3, -6, -3], [-3, 0, 3], [-3, 0, -3]], "k_point": [0.23, -0.23, -0.25]}, "large": {"atoms": 512, "nearest_image_Å": 21.8}}}, "notes_on_the_results": {"notes_with_values_in_HSE06_unless_they_name_another_method": ["Au_Si–Bi_Si(+2) has another spin within 0.1 eV, so its spin is undecided.", "Au_Si–Bi_Si(+1) has another spin within 0.1 eV, so its spin is undecided.", "Au_Si–Bi_Si(0) has another spin within 0.1 eV, so its spin is undecided.", "Au_Si(+1) has another spin within 0.1 eV, so its spin is undecided.", "Au_Si(0) has another spin within 0.1 eV, so its spin is undecided.", "Au_Si(-1) has another spin within 0.1 eV, so its spin is undecided."]}, "run_times": ["search of many r²SCAN relaxations, four at a time, in the small cell, 14 runs (64 atoms): 347 to 1,202 s each on 16 vCPUs (AMD EPYC).", "r²SCAN relaxation, in the main cell, 27 runs: 70 to 479 s each on 8 vCPUs (AMD EPYC, Intel Xeon).", "HSE06 band edges, in the primitive cell (2 atoms): 7 s on 32 vCPUs (AMD EPYC).", "r²SCAN band edges, in the primitive cell, 2 runs (2 atoms): 6 to 14 s each on 32 vCPUs (AMD EPYC).", "HSE06 relaxation, in the main cell, 14 runs: 7 to 29 s each on one H100.", "r²SCAN single point, in the main cell on 2×2×2 k-points, 24 runs: 87 to 314 s each on 16 vCPUs (AMD EPYC, Intel Xeon).", "r²SCAN single point, in the main cell, 10 runs: 58 to 139 s each on 8 vCPUs (AMD EPYC).", "r²SCAN relaxation, in the large cell: 113 s on 32 vCPUs (AMD EPYC).", "r²SCAN relaxation, in the large cell, 5 runs: 10 to 41 s each on one H100."]}